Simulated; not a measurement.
{"material": "amorphous Ta₁O₂.₁₄N₀.₂₄ on InAs", "family": "amorphous insulators on silicon, germanium and other cubic channels", "design": {"channel": "InAs", "host": "Ta", "guest": null, "share": 0.5, "nitrogen": 0.1}, "what": "one periodic stack of amorphous Ta₁O₂.₁₄N₀.₂₄ and InAs(001), with two interfaces", "formula": "In48Ta44As40N12O104", "method": "A stack is periodic, with two abrupt interfaces on InAs(001), and has no native oxide, interlayer, hydrogen or fixed charge. Both of the channel's faces end in In. The insulator has just enough extra anions to take the electrons of the faces' cut bonds. The insulator was melted and quenched between the faces by the learned potential PET-MAD, with every mass set to 25 u, under restraints that keep the channel whole, its back bonds free of anions, the anions apart and the film unpolarised. Then r²SCAN relaxed it for up to about eight steps at one k-point, with the channel's inner planes held, and lined up the two sides by the potentials at their atoms. The insulator's edges are medians over 6 cells of the glass alone, which PET-MAD quenched and r²SCAN relaxed. They are from PBE0 with 1/ε∞ of exact exchange, in one snapshot of PET-MAD's zero-point and 300 K vibrations. The channel's edges are HSE06's at r²SCAN's lattice, with the valence edge raised as spin–orbit coupling raises r²SCAN's. The code is our DFT code, but for the channel's lattice and spin–orbit shift and the glass's ε∞, which are VASP's.", "check_against_measurements": {"summary": "This method failed its check, against internal photoemission from one group on 12 channels and photoemission from seven groups on silicon. Between channels, a change in the insulator's conduction edge over the channel's valence edge was 0.68 eV off (root mean square), where 0.5 was allowed and predicting no change gives 0.70. A change of insulator was 0.69 eV off for electrons, against 0.64, and 0.87 for holes, against 0.92. Without silica, both were about twice as far off as predicting no change. Against internal photoemission, the conduction edges of insulators other than silica lay 0.5 eV too low on silicon, on average, and 0.5 eV too high on germanium. Barriers for holes were 0.7 eV too high on average, and Al₂O₃'s and HfO₂'s on silicon 0.9 to 2.3 eV too high. Nine of the alloy channels weren't compared, SiGe among them. The channel's gap, which the barrier for electrons subtracts, is unchecked, as are the density, the permittivity and the bonds.", "properties": {}}, "caveats": ["The potential feels no long-range field, and it sets where the ions near the interface end up, and so the interface's dipole. Melting eight pairs again in r²SCAN moved their mean barriers by up to 0.7 eV, and the standard errors leave that out.", "A stack has a gap if r²SCAN gives it over 0.3 eV at its one k-point. The others are averaged in, and the mean is unsound if they are the majority.", "By our own rule, a cell is partly crystallised if its cations' strongest Bragg peak is over half a perfect crystal's. Glassy ones have 0.15 to 0.4 of it, and some lie between.", "The hybrid's gaps of these glasses can miss those of real films by about 2 eV either way. Silica's is 9.9 eV against a measured 8.9 (Afanas'ev and Stesmans, 2000)."], "this_stack": {"electron_barrier_ev": 2.591, "hole_barrier_ev": 1.958, "r2scan_gap_at_one_k_point_ev": 1.325}, "mean_of_all_stacks": {"electron_barrier_ev": 2.483, "hole_barrier_ev": 2.064, "percent_with_a_gap": 100.0}, "partly_crystallised": false, "strongest_bragg_peak_of_the_cations": 0.186, "mean_atom_of_the_channel_faces": {"bonds_to_insulator_anions": 2.375, "bonds_to_insulator_cations": 0.188, "bonds_along_the_face": 0.0, "share_with_under_four_bonds": 0.0}, "largest_force_left_ev_angstrom": 0.139, "quench_ps": 14.1, "structure_from_learned_potential": {"lattice_angstrom": [[12.219, 0.0, 0.0], [0.0, 12.219, 0.0], [0.0, 0.0, 33.714]], "sites_fractional": [["In", 0.0159, 0.9922, 0.4594], ["In", 0.2751, 0.2843, 0.45], ["In", 0.9825, 0.4865, 0.4511], ["In", 0.2369, 0.771, 0.4638], ["In", 0.5433, 0.0524, 0.4426], ["In", 0.7721, 0.269, 0.4394], ["In", 0.5038, 0.5123, 0.4485], ["In", 0.7075, 0.7255, 0.4534], ["As", 0.1286, 0.3846, 0.407], ["As", 0.3779, 0.1395, 0.4059], ["As", 0.1305, 0.8804, 0.4081], ["As", 0.3683, 0.6438, 0.4119], ["As", 0.6269, 0.3871, 0.4028], ["As", 0.8924, 0.1192, 0.4075], ["As", 0.6298, 0.8823, 0.4073], ["As", 0.8717, 0.6357, 0.411], ["In", 0.0052, 0.2521, 0.3622], ["In", 0.2538, 0.004, 0.362], ["In", 0.0022, 0.7532, 0.3634], ["In", 0.2578, 0.5125, 0.3635], ["In", 0.5062, 0.2583, 0.3597], ["In", 0.76, 0.006, 0.3618], ["In", 0.4976, 0.7524, 0.3633], ["In", 0.7579, 0.5094, 0.3611], ["As", 0.125, 0.125, 0.3171], ["As", 0.375, 0.375, 0.3171], ["As", 0.125, 0.625, 0.3171], ["As", 0.375, 0.875, 0.3171], ["As", 0.625, 0.125, 0.3171], ["As", 0.875, 0.375, 0.3171], ["As", 0.625, 0.625, 0.3171], ["As", 0.875, 0.875, 0.3171], ["In", 0.0, 0.0, 0.2718], ["In", 0.25, 0.25, 0.2718], ["In", 0.0, 0.5, 0.2718], ["In", 0.25, 0.75, 0.2718], ["In", 0.5, 0.0, 0.2718], ["In", 0.75, 0.25, 0.2718], ["In", 0.5, 0.5, 0.2718], ["In", 0.75, 0.75, 0.2718], ["As", 0.125, 0.375, 0.2265], ["As", 0.375, 0.125, 0.2265], ["As", 0.125, 0.875, 0.2265], ["As", 0.375, 0.625, 0.2265], ["As", 0.625, 0.375, 0.2265], ["As", 0.875, 0.125, 0.2265], ["As", 0.625, 0.875, 0.2265], ["As", 0.875, 0.625, 0.2265], ["In", 0.0, 0.25, 0.1812], ["In", 0.25, 0.0, 0.1812], ["In", 0.0, 0.75, 0.1812], ["In", 0.25, 0.5, 0.1812], ["In", 0.5, 0.25, 0.1812], ["In", 0.75, 0.0, 0.1812], ["In", 0.5, 0.75, 0.1812], ["In", 0.75, 0.5, 0.1812], ["As", 0.125, 0.125, 0.1359], ["As", 0.375, 0.375, 0.1359], ["As", 0.125, 0.625, 0.1359], ["As", 0.375, 0.875, 0.1359], ["As", 0.625, 0.125, 0.1359], ["As", 0.875, 0.375, 0.1359], ["As", 0.625, 0.625, 0.1359], ["As", 0.875, 0.875, 0.1359], ["In", 0.9951, 0.0044, 0.0903], ["In", 0.2382, 0.2633, 0.095], ["In", 0.9917, 0.5055, 0.0899], ["In", 0.2416, 0.7568, 0.0911], ["In", 0.5118, 0.9918, 0.0939], ["In", 0.7456, 0.2521, 0.0876], ["In", 0.501, 0.4994, 0.0886], ["In", 0.757, 0.7437, 0.0893], ["As", 0.1226, 0.3849, 0.047], ["As", 0.3873, 0.1421, 0.0615], ["As", 0.1174, 0.8799, 0.0434], ["As", 0.3617, 0.6276, 0.048], ["As", 0.6147, 0.3699, 0.0402], ["As", 0.8734, 0.1241, 0.0429], ["As", 0.6337, 0.8754, 0.0463], ["As", 0.8742, 0.6236, 0.0367], ["In", 0.011, 0.249, 0.0037], ["In", 0.2721, 0.0137, 0.0194], ["In", 0.9975, 0.7591, 0.992], ["In", 0.2257, 0.5261, 0.9993], ["In", 0.4295, 0.2716, 0.0018], ["In", 0.7518, 0.9908, 0.9962], ["In", 0.4996, 0.7475, 0.0094], ["In", 0.7277, 0.5059, 0.9928], ["Ta", 0.7729, 0.6042, 0.8691], ["Ta", 0.1823, 0.5219, 0.6769], ["Ta", 0.8917, 0.6124, 0.7118], ["O", 0.0208, 0.5654, 0.6889], ["Ta", 0.9175, 0.3637, 0.9154], ["N", 0.8665, 0.3727, 0.4751], ["N", 0.1236, 0.8674, 0.7764], ["O", 0.1988, 0.6814, 0.6715], ["O", 0.4907, 0.9946, 0.921], ["Ta", 0.9923, 0.8908, 0.7486], ["O", 0.7479, 0.3532, 0.6883], ["O", 0.2338, 0.4757, 0.7241], ["O", 0.1243, 0.4759, 0.581], ["O", 0.3078, 0.512, 0.6435], ["Ta", 0.8537, 0.8674, 0.9152], ["O", 0.0057, 0.7791, 0.9275], ["O", 0.867, 0.4961, 0.7488], ["O", 0.7645, 0.9211, 0.8661], ["Ta", 0.2727, 0.3515, 0.765], ["Ta", 0.3958, 0.8804, 0.9381], ["N", 0.5032, 0.2868, 0.9417], ["Ta", 0.7306, 0.2222, 0.7262], ["Ta", 0.0262, 0.2042, 0.7662], ["O", 0.7143, 0.8716, 0.5884], ["O", 0.6174, 0.4972, 0.7234], ["Ta", 0.7476, 0.006, 0.8064], ["O", 0.5479, 0.6877, 0.7936], ["O", 0.3627, 0.8448, 0.502], ["O", 0.7078, 0.3372, 0.7671], ["Ta", 0.4324, 0.5787, 0.6124], ["N", 0.5254, 0.2999, 0.5351], ["O", 0.1873, 0.9117, 0.6792], ["Ta", 0.971, 0.114, 0.8682], ["O", 0.759, 0.2732, 0.5367], ["O", 0.3549, 0.2711, 0.5794], ["O", 0.3428, 0.4666, 0.7949], ["O", 0.1248, 0.3039, 0.7468], ["O", 0.0869, 0.1432, 0.9628], ["O", 0.2923, 0.4129, 0.8748], ["Ta", 0.2056, 0.7959, 0.8148], ["O", 0.1116, 0.2342, 0.577], ["Ta", 0.2544, 0.5312, 0.8359], ["Ta", 0.8803, 0.019, 0.6578], ["O", 0.4968, 0.7838, 0.7274], ["O", 0.289, 0.7693, 0.9207], ["Ta", 0.65, 0.2281, 0.9412], ["O", 0.0995, 0.1188, 0.4878], ["Ta", 0.0815, 0.8669, 0.5559], ["O", 0.1367, 0.6468, 0.9672], ["O", 0.9983, 0.4969, 0.5171], ["O", 0.9406, 0.7466, 0.7319], ["O", 0.2637, 0.1264, 0.6858], ["O", 0.6753, 0.8685, 0.7937], ["O", 0.5324, 0.8572, 0.8666], ["Ta", 0.4123, 0.9599, 0.533], ["O", 0.7492, 0.5102, 0.5364], ["O", 0.1167, 0.6992, 0.5551], ["O", 0.3777, 0.8992, 0.9923], ["Ta", 0.7387, 0.7484, 0.6342], ["O", 0.1831, 0.8601, 0.6003], ["O", 0.2556, 0.9766, 0.9264], ["Ta", 0.638, 0.7727, 0.7537], ["O", 0.538, 0.5676, 0.6511], ["O", 0.8976, 0.2082, 0.9012], ["O", 0.3594, 0.8194, 0.8178], ["O", 0.8363, 0.8624, 0.6501], ["Ta", 0.622, 0.9784, 0.8867], ["O", 0.2919, 0.0451, 0.5454], ["N", 0.2557, 0.2647, 0.5116], ["O", 0.8562, 0.6754, 0.8364], ["O", 0.4481, 0.2253, 0.6472], ["O", 0.7441, 0.6665, 0.588], ["N", 0.3741, 0.2744, 0.736], ["O", 0.6195, 0.0454, 0.8356], ["Ta", 0.2587, 0.8025, 0.6444], ["Ta", 0.1703, 0.1426, 0.5352], ["O", 0.7972, 0.7296, 0.9079], ["O", 0.4979, 0.0552, 0.5037], ["O", 0.5274, 0.6406, 0.5684], ["O", 0.4532, 0.5137, 0.9195], ["O", 0.608, 0.3804, 0.6279], ["Ta", 0.379, 0.374, 0.9245], ["O", 0.0599, 0.3468, 0.8924], ["Ta", 0.561, 0.6173, 0.9306], ["O", 0.3932, 0.8651, 0.6587], ["O", 0.7077, 0.5176, 0.8223], ["O", 0.5915, 0.1584, 0.586], ["O", 0.8665, 0.0947, 0.8285], ["O", 0.5034, 0.9406, 0.5762], ["O", 0.96, 0.3827, 0.967], ["Ta", 0.1792, 0.2926, 0.8577], ["O", 0.2818, 0.5043, 0.5317], ["O", 0.2849, 0.2404, 0.9033], ["O", 0.596, 0.0024, 0.6507], ["O", 0.7003, 0.0313, 0.5391], ["O", 0.7027, 0.5495, 0.931], ["N", 0.6025, 0.6111, 0.4837], ["O", 0.1081, 0.3893, 0.6553], ["Ta", 0.5014, 0.2937, 0.5997], ["O", 0.8791, 0.9325, 0.7803], ["N", 0.5018, 0.7626, 0.9443], ["N", 0.7247, 0.7773, 0.5143], ["O", 0.1613, 0.5921, 0.8827], ["Ta", 0.851, 0.4016, 0.5301], ["N", 0.7774, 0.606, 0.6691], ["O", 0.1184, 0.8676, 0.5019], ["O", 0.1403, 0.8103, 0.8643], ["O", 0.2601, 0.2526, 0.8114], ["O", 0.3784, 0.6246, 0.8543], ["Ta", 0.1314, 0.0507, 0.6889], ["O", 0.5996, 0.7825, 0.649], ["O", 0.7391, 0.6561, 0.7495], ["O", 0.311, 0.1431, 0.9755], ["O", 0.4035, 0.3923, 0.4746], ["O", 0.6731, 0.8764, 0.7138], ["Ta", 0.4818, 0.7305, 0.8395], ["O", 0.5819, 0.6011, 0.9884], ["O", 0.892, 0.2382, 0.7459], ["Ta", 0.5248, 0.8939, 0.6882], ["Ta", 0.213, 0.1202, 0.933], ["Ta", 0.1477, 0.7156, 0.9128], ["Ta", 0.4262, 0.1703, 0.6992], ["O", 0.1942, 0.6475, 0.8033], ["Ta", 0.7978, 0.9015, 0.5347], ["Ta", 0.6451, 0.0083, 0.5997], ["O", 0.1452, 0.4221, 0.8238], ["O", 0.1514, 0.6236, 0.4781], ["Ta", 0.6672, 0.4771, 0.671], ["O", 0.0201, 0.0955, 0.6501], ["O", 0.0811, 0.0198, 0.5592], ["Ta", 0.1377, 0.5689, 0.5298], ["O", 0.8784, 0.9512, 0.4918], ["N", 0.0729, 0.0707, 0.742], ["O", 0.4425, 0.4472, 0.5819], ["O", 0.8776, 0.8831, 0.9729], ["O", 0.8725, 0.488, 0.887], ["O", 0.7178, 0.1024, 0.7653], ["Ta", 0.0625, 0.3587, 0.6032], ["O", 0.8029, 0.1075, 0.6911], ["O", 0.0392, 0.2161, 0.8234], ["O", 0.6605, 0.1341, 0.8995], ["O", 0.7617, 0.3346, 0.9379], ["O", 0.5849, 0.2042, 0.7104], ["O", 0.4595, 0.0206, 0.7129], ["O", 0.929, 0.8509, 0.5627], ["O", 0.9582, 0.9782, 0.8924], ["O", 0.7962, 0.0565, 0.6123], ["O", 0.6031, 0.6534, 0.8745], ["O", 0.9209, 0.3728, 0.5834], ["Ta", 0.6545, 0.6408, 0.5371], ["Ta", 0.7208, 0.4889, 0.7687], ["N", 0.3124, 0.3948, 0.9729], ["Ta", 0.631, 0.1905, 0.5269], ["O", 0.717, 0.9419, 0.935], ["O", 0.6497, 0.1719, 0.4702], ["O", 0.6654, 0.1393, 0.9847], ["Ta", 0.3665, 0.3677, 0.5313], ["O", 0.3431, 0.7046, 0.61], ["O", 0.1296, 0.1361, 0.8793], ["O", 0.9806, 0.9391, 0.6947]]}, "structure_after_r2scan": {"lattice_angstrom": [[12.219, 0.0, 0.0], [0.0, 12.219, 0.0], [0.0, 0.0, 33.714]], "sites_fractional": [["In", 0.0121, 0.9748, 0.4603], ["In", 0.2706, 0.272, 0.4496], ["In", 0.9774, 0.4741, 0.4519], ["In", 0.2341, 0.7551, 0.4643], ["In", 0.5393, 0.0396, 0.443], ["In", 0.7677, 0.2559, 0.4396], ["In", 0.4985, 0.4988, 0.4502], ["In", 0.704, 0.7122, 0.4549], ["As", 0.1256, 0.3772, 0.4073], ["As", 0.3766, 0.1301, 0.4057], ["As", 0.1305, 0.87, 0.4083], ["As", 0.3667, 0.6338, 0.4123], ["As", 0.6249, 0.3788, 0.4037], ["As", 0.8913, 0.1087, 0.4081], ["As", 0.6287, 0.8716, 0.4082], ["As", 0.87, 0.6274, 0.4121], ["In", 0.0003, 0.2463, 0.3628], ["In", 0.2492, 0.9986, 0.3621], ["In", 0.9982, 0.7484, 0.3638], ["In", 0.2536, 0.5071, 0.3638], ["In", 0.5022, 0.2537, 0.3601], ["In", 0.7556, 0.0008, 0.3624], ["In", 0.4939, 0.7477, 0.3638], ["In", 0.7538, 0.5045, 0.3619], ["As", 0.125, 0.125, 0.3171], ["As", 0.375, 0.375, 0.3171], ["As", 0.125, 0.625, 0.3171], ["As", 0.375, 0.875, 0.3171], ["As", 0.625, 0.125, 0.3171], ["As", 0.875, 0.375, 0.3171], ["As", 0.625, 0.625, 0.3171], ["As", 0.875, 0.875, 0.3171], ["In", 0.0, 0.0, 0.2718], ["In", 0.25, 0.25, 0.2718], ["In", 0.0, 0.5, 0.2718], ["In", 0.25, 0.75, 0.2718], ["In", 0.5, 0.0, 0.2718], ["In", 0.75, 0.25, 0.2718], ["In", 0.5, 0.5, 0.2718], ["In", 0.75, 0.75, 0.2718], ["As", 0.125, 0.375, 0.2265], ["As", 0.375, 0.125, 0.2265], ["As", 0.125, 0.875, 0.2265], ["As", 0.375, 0.625, 0.2265], ["As", 0.625, 0.375, 0.2265], ["As", 0.875, 0.125, 0.2265], ["As", 0.625, 0.875, 0.2265], ["As", 0.875, 0.625, 0.2265], ["In", 0.0, 0.25, 0.1812], ["In", 0.25, 0.0, 0.1812], ["In", 0.0, 0.75, 0.1812], ["In", 0.25, 0.5, 0.1812], ["In", 0.5, 0.25, 0.1812], ["In", 0.75, 0.0, 0.1812], ["In", 0.5, 0.75, 0.1812], ["In", 0.75, 0.5, 0.1812], ["As", 0.125, 0.125, 0.1359], ["As", 0.375, 0.375, 0.1359], ["As", 0.125, 0.625, 0.1359], ["As", 0.375, 0.875, 0.1359], ["As", 0.625, 0.125, 0.1359], ["As", 0.875, 0.375, 0.1359], ["As", 0.625, 0.625, 0.1359], ["As", 0.875, 0.875, 0.1359], ["In", 0.9986, 0.0013, 0.0895], ["In", 0.2416, 0.2591, 0.094], ["In", 0.9942, 0.5023, 0.0894], ["In", 0.2437, 0.7537, 0.0906], ["In", 0.5157, 0.9881, 0.0941], ["In", 0.7473, 0.2491, 0.0873], ["In", 0.5044, 0.4949, 0.0882], ["In", 0.759, 0.7416, 0.0891], ["As", 0.1222, 0.3781, 0.0459], ["As", 0.3892, 0.1346, 0.0609], ["As", 0.1216, 0.8761, 0.0423], ["As", 0.361, 0.6195, 0.0483], ["As", 0.6134, 0.3609, 0.0395], ["As", 0.8718, 0.117, 0.0425], ["As", 0.6328, 0.8697, 0.0459], ["As", 0.8777, 0.6209, 0.0369], ["In", 0.0106, 0.2391, 0.0031], ["In", 0.282, 0.0005, 0.0172], ["In", 0.0037, 0.7527, 0.9911], ["In", 0.2284, 0.5168, 0.9986], ["In", 0.4277, 0.2578, 0.9999], ["In", 0.7529, 0.9805, 0.9953], ["In", 0.4964, 0.7417, 0.0097], ["In", 0.7277, 0.5032, 0.9954], ["Ta", 0.766, 0.5886, 0.8686], ["Ta", 0.1758, 0.4968, 0.6783], ["Ta", 0.8849, 0.589, 0.7143], ["O", 0.0149, 0.5424, 0.6921], ["Ta", 0.9119, 0.3502, 0.9144], ["N", 0.8655, 0.3563, 0.475], ["N", 0.1208, 0.8422, 0.7739], ["O", 0.1924, 0.6559, 0.6716], ["O", 0.4935, 0.9922, 0.9248], ["Ta", 0.9855, 0.87, 0.7495], ["O", 0.7423, 0.3279, 0.6888], ["O", 0.2288, 0.4513, 0.7254], ["O", 0.1193, 0.4591, 0.5826], ["O", 0.3023, 0.4848, 0.6454], ["Ta", 0.8526, 0.8517, 0.9148], ["O", 0.0086, 0.769, 0.9274], ["O", 0.8615, 0.4733, 0.7518], ["O", 0.7559, 0.9001, 0.8667], ["Ta", 0.2696, 0.3278, 0.7657], ["Ta", 0.4015, 0.8672, 0.9335], ["N", 0.5004, 0.2725, 0.9399], ["Ta", 0.7259, 0.1989, 0.7267], ["Ta", 0.0216, 0.1798, 0.7657], ["O", 0.7103, 0.8473, 0.589], ["O", 0.6112, 0.4702, 0.7245], ["Ta", 0.742, 0.9849, 0.8077], ["O", 0.5425, 0.6691, 0.7962], ["O", 0.3643, 0.8291, 0.4998], ["O", 0.7027, 0.3121, 0.7681], ["Ta", 0.4267, 0.5504, 0.614], ["N", 0.5233, 0.278, 0.5357], ["O", 0.182, 0.8847, 0.6797], ["Ta", 0.9649, 0.0992, 0.8681], ["O", 0.7577, 0.251, 0.5358], ["O", 0.3504, 0.2429, 0.5789], ["O", 0.3401, 0.4437, 0.795], ["O", 0.124, 0.2756, 0.7468], ["O", 0.0859, 0.127, 0.9644], ["O", 0.2873, 0.3968, 0.8746], ["Ta", 0.2034, 0.7755, 0.8129], ["O", 0.1094, 0.2172, 0.5771], ["Ta", 0.2483, 0.5117, 0.8343], ["Ta", 0.8758, 0.995, 0.6585], ["O", 0.4918, 0.7604, 0.729], ["O", 0.2923, 0.7559, 0.9156], ["Ta", 0.6479, 0.2137, 0.9389], ["O", 0.0901, 0.1012, 0.4906], ["Ta", 0.0798, 0.8457, 0.5566], ["O", 0.1416, 0.6387, 0.9663], ["O", 0.9954, 0.4783, 0.5177], ["O", 0.931, 0.7249, 0.734], ["O", 0.2589, 0.099, 0.6873], ["O", 0.6697, 0.8464, 0.7948], ["O", 0.5054, 0.8454, 0.8739], ["Ta", 0.4114, 0.9416, 0.532], ["O", 0.7411, 0.4858, 0.5361], ["O", 0.1141, 0.6789, 0.5559], ["O", 0.379, 0.8825, 0.9889], ["Ta", 0.735, 0.7232, 0.6353], ["O", 0.183, 0.8371, 0.6006], ["O", 0.2566, 0.9615, 0.9268], ["Ta", 0.6328, 0.749, 0.7552], ["O", 0.531, 0.5426, 0.6533], ["O", 0.8973, 0.1906, 0.9034], ["O", 0.357, 0.8029, 0.8161], ["O", 0.8306, 0.8375, 0.6508], ["Ta", 0.616, 0.9634, 0.888], ["O", 0.2899, 0.0241, 0.5446], ["N", 0.2552, 0.2408, 0.5106], ["O", 0.841, 0.6602, 0.8337], ["O", 0.4414, 0.198, 0.6481], ["O", 0.7419, 0.6418, 0.5889], ["N", 0.3704, 0.2483, 0.7369], ["O", 0.6093, 0.0208, 0.8357], ["Ta", 0.2542, 0.7762, 0.6448], ["Ta", 0.1674, 0.1223, 0.5364], ["O", 0.802, 0.7114, 0.9077], ["O", 0.4978, 0.0408, 0.5042], ["O", 0.5242, 0.6099, 0.5701], ["O", 0.4506, 0.5022, 0.9205], ["O", 0.5997, 0.3549, 0.6291], ["Ta", 0.377, 0.362, 0.9238], ["O", 0.0535, 0.33, 0.8899], ["Ta", 0.5602, 0.6041, 0.9321], ["O", 0.3893, 0.8368, 0.6598], ["O", 0.6984, 0.4926, 0.8242], ["O", 0.5882, 0.1356, 0.5861], ["O", 0.8509, 0.0816, 0.8315], ["O", 0.5009, 0.919, 0.5755], ["O", 0.9574, 0.3704, 0.9654], ["Ta", 0.1769, 0.2744, 0.8587], ["O", 0.2768, 0.4796, 0.5324], ["O", 0.2799, 0.2266, 0.9047], ["O", 0.5899, 0.9763, 0.6507], ["O", 0.6987, 0.009, 0.5396], ["O", 0.7016, 0.5364, 0.9329], ["N", 0.5977, 0.598, 0.4848], ["O", 0.0989, 0.3672, 0.6564], ["Ta", 0.4955, 0.2665, 0.6006], ["O", 0.8775, 0.9143, 0.7837], ["N", 0.5028, 0.749, 0.9452], ["N", 0.7252, 0.7544, 0.5161], ["O", 0.161, 0.5776, 0.8817], ["Ta", 0.8464, 0.3802, 0.5303], ["N", 0.7714, 0.5801, 0.6707], ["O", 0.1168, 0.8479, 0.5028], ["O", 0.1343, 0.7929, 0.8615], ["O", 0.2568, 0.2313, 0.8128], ["O", 0.3753, 0.6056, 0.8529], ["Ta", 0.1266, 0.0237, 0.6895], ["O", 0.5954, 0.7558, 0.6499], ["O", 0.7313, 0.6297, 0.7508], ["O", 0.31, 0.1315, 0.9748], ["O", 0.4003, 0.375, 0.4752], ["O", 0.669, 0.8507, 0.7148], ["Ta", 0.4732, 0.7158, 0.8409], ["O", 0.582, 0.5942, 0.9903], ["O", 0.8879, 0.2156, 0.7454], ["Ta", 0.5205, 0.8678, 0.6889], ["Ta", 0.2095, 0.1038, 0.9332], ["Ta", 0.1497, 0.7033, 0.9109], ["Ta", 0.4221, 0.1437, 0.7], ["O", 0.1894, 0.6269, 0.8016], ["Ta", 0.797, 0.8796, 0.5359], ["Ta", 0.6405, 0.9834, 0.5999], ["O", 0.1414, 0.4023, 0.8225], ["O", 0.1511, 0.6074, 0.4792], ["Ta", 0.6607, 0.4524, 0.6723], ["O", 0.0157, 0.0714, 0.6512], ["O", 0.0817, 0.9987, 0.5612], ["Ta", 0.1348, 0.5486, 0.5304], ["O", 0.8767, 0.9266, 0.4923], ["N", 0.0659, 0.0433, 0.7429], ["O", 0.4331, 0.4187, 0.5835], ["O", 0.8774, 0.871, 0.9723], ["O", 0.8695, 0.4756, 0.886], ["O", 0.7136, 0.0792, 0.7661], ["Ta", 0.0573, 0.3402, 0.6036], ["O", 0.7978, 0.0827, 0.692], ["O", 0.034, 0.1896, 0.8226], ["O", 0.661, 0.1171, 0.898], ["O", 0.7573, 0.3204, 0.9335], ["O", 0.5802, 0.1786, 0.7112], ["O", 0.456, 0.9943, 0.7138], ["O", 0.9277, 0.8303, 0.5645], ["O", 0.9537, 0.9612, 0.891], ["O", 0.7914, 0.0324, 0.6132], ["O", 0.6005, 0.6439, 0.876], ["O", 0.9161, 0.3547, 0.5834], ["Ta", 0.6507, 0.6177, 0.5387], ["Ta", 0.7142, 0.4643, 0.7704], ["N", 0.3136, 0.3833, 0.9728], ["Ta", 0.6284, 0.1683, 0.527], ["O", 0.7156, 0.9269, 0.9352], ["O", 0.6482, 0.1563, 0.4701], ["O", 0.6693, 0.1304, 0.9831], ["Ta", 0.3636, 0.3436, 0.5318], ["O", 0.3382, 0.676, 0.6109], ["O", 0.1261, 0.1207, 0.8804], ["O", 0.9749, 0.9125, 0.695]]}, "definitions": "The barrier for holes is the channel's valence edge less the insulator's, and that for electrons is the insulator's conduction edge less the channel's. By our own rule, the glass's valence edge passes over one filled level for every 20 anions, which in oxides usually puts it 0.2 to 0.7 eV under the highest, and with nitrogen can put it further. Its conduction edge passes over up to as many empty levels that are spread over fewer than ten atoms.", "run_times": ["r²SCAN and HSE06 on the channel's crystal in our DFT code (8 atoms): 52 s on 16 vCPUs (AMD EPYC).", "melt, quench and vibrations of the glass with PET-MAD, 6 runs (98 atoms): 808 to 2,066 s each on 4 vCPUs (AMD EPYC, Intel Xeon).", "r²SCAN relaxation of the glass in our DFT code, 6 runs (98 atoms): 106 to 384 s each on 16 vCPUs (AMD EPYC).", "levels of the glass in our DFT code, once with HSE06 and twice with dielectric-dependent PBE0, 6 runs (98 atoms): 179 to 394 s each on 16 vCPUs (AMD EPYC).", "melt and quench of the insulator on the channel with PET-MAD, 10 runs (248 atoms): 438 to 1,393 s each on 16 vCPUs (AMD EPYC, Intel Xeon).", "r²SCAN relaxation of the stack in our DFT code, 10 runs (248 atoms): 301 to 1,187 s each on 16 vCPUs (AMD EPYC, Intel Xeon)."]}